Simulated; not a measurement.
{"series": "Ni(acac)2* → Ni(acac)* + acac* (acac is acetylacetonate, C5H7O2), on the clean faces of conductors", "what_changes": "the face", "about": "These values are gathered from the members' own records, and the series may have further members that aren't given here. A pair of members is compared in the methods that have both. The methods disagree on it if two put it in opposite orders, each by more than any stated margin, and it's otherwise too close to tell if one is within that margin. Signs are counted likewise. A percentage is null where the mean size is within the margin. Agreement between methods doesn't show that they're right.", "quantities": [{"quantity": "the reaction's energy, in eV"}, {"quantity": "the barrier, as the rise from the reactants to the highest of them, the top and the products, in eV", "methods_and_checks": ["Plane-wave PAW DFT. rev-vdW-DF2 made the structures and vibrations, from starts that learned potentials proposed, and r²SCAN+rVV10, optB88-vdW and RPBE are single points on those structures. optB88-vdW is close kin to rev-vdW-DF2, so their agreement shows little, and RPBE has no dispersion, so it binds large fragments too weakly. A star marks what is adsorbed. Each fragment is alone in its cell on a clean face, where a film that grows is crowded and rough. Energies are electronic, with no zero-point energy unless they say so. Against 15 barriers of small molecules on Ru, Rh, Ir and NiAl, derived from measurements (three are those of functionals that match molecular beams, one of them RPBE), the mean absolute error was 0.41 eV (46% of the mean size) in rev-vdW-DF2, 0.50 (55%) in r²SCAN+rVV10, 0.35 (39%) in optB88-vdW and 0.16 (18%) in RPBE. On average rev-vdW-DF2 put the 7 from the gas 0.56 eV (77%) too low, the 5 splittings on the surface 0.29 eV (31%) too low and the 3 recombinations 0.28 eV (22%) too high. In rev-vdW-DF2, 29 differences between them of over 0.2 eV (0.87 on average) were 58% off, and 86% had the right sign. So rev-vdW-DF2 missed our pass mark (0.2 eV and 25%, with differences under 50% off and 85% right in sign). RPBE met it. Trends between faces are barely tested. No measured case had a halogen, a precursor or a large ligand, or was on Mo or a silicide. In all 26 whole reactions that were checked against tabulated enthalpies (of metal halides, carbonyls and RuO₄), all four methods put the way from the gaseous precursor to the film too far uphill, by a mean 1.6 to 1.9 eV a molecule (47% to 57% of the mean size). Their spread doesn't show this error, and how it's shared among the steps is unknown."], "members": [{"member": "Ni(111)", "note": "On the lowest proposed path DFT found no saddle, and its products relaxed straight back to the reactants. The path may rise further, so the barrier is a lower bound for it. Ni(acac)2* changes the cell's moment by -2.3 μB in rev-vdW-DF2, but by +0.5 in r²SCAN+rVV10, so their magnetic states may differ. ", "rev-vdW-DF2": 0.6, "r²SCAN+rVV10": 0.39, "optB88-vdW": 0.52}, {"member": "NiAl(100)", "rev-vdW-DF2": 0.35, "r²SCAN+rVV10": 0.47}, {"member": "NiAl(110)", "note": "In DFT a rough band between a minimum of the reactants and one of the products showed no saddle above both, so the top is the highest minimum on it.", "rev-vdW-DF2": 0.27, "r²SCAN+rVV10": 0.33, "optB88-vdW": 0.24}, {"member": "NiSi(010)", "note": "On the lowest proposed path DFT couldn't converge this step's saddle, so the barrier is only an estimate, which may be too high or too low. ", "rev-vdW-DF2": 0.16, "r²SCAN+rVV10": 0.14, "optB88-vdW": 0.14}, {"member": "NiSi(111)", "note": "The reactants are still whole on both sides of this saddle, so it only changes how they're bound. Ni(acac)2* is taken as it lands from the gas, with no full bond from its Ni to the slab. A form with one may be much lower, and may be the one in which it lands on another face. ", "rev-vdW-DF2": 0.05, "r²SCAN+rVV10": 0.0, "optB88-vdW": 0.07}, {"member": "NiSi₂(111)", "note": "On the lowest proposed path DFT found no saddle, and its products relaxed straight back to the reactants. The path may rise further, so the barrier is a lower bound for it.", "rev-vdW-DF2": 0.15, "r²SCAN+rVV10": 0.25, "optB88-vdW": 0.14}, {"member": "Ni₂Al₃(10-11)", "rev-vdW-DF2": 0.15, "r²SCAN+rVV10": 0.28, "optB88-vdW": 0.15}]}]}